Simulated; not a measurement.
{"fragment": "CH3CH2O", "formula": "C2H5O", "covered_by": "cymene*, 1 in the cell, or 0.6 a nm²", "abbreviations": {"cymene": "p-cymene, C10H14"}, "face": "Ru(0001)", "about": "Part of a network of reactions for the thermal atomic layer deposition of Ru on itself. The slab was cut from the crystal at rev-vdW-DF2's lattice (a = 2.711, c = 4.276 Å), and is 6.4 Å thick, with its lowest 50% of atoms held. In rev-vdW-DF2's tests of this slab with Cl, CO and an adatom, a finer k-mesh than the energies' moved an energy of adsorption by up to 0.01 eV (0.5%), a wider cell (where the site was the same) by 0.01 eV (0.6%), and more held layers by 0.07 eV (3.3%), where the percentages are of those energies' mean size.", "method": "Plane-wave PAW DFT in our DFT code. rev-vdW-DF2 made the structures and vibrations, from starts that learned potentials proposed, and r²SCAN+rVV10, optB88-vdW and RPBE are single points on those structures. optB88-vdW is close kin to rev-vdW-DF2, so their agreement shows little. RPBE has no dispersion, so it binds large fragments too weakly, to the slab and to each other. A star marks what is adsorbed. Energies are electronic, with no zero-point energy unless they say so. PET-MAD ran with D3 dispersion. The slab is Ru100, with its lowest 50 atoms held, in a cell of 1.59 nm² by 25 Å, with a dipole correction. Its k-mesh is 2×2 shifted for structures and 3×3 shifted for energies, which are extrapolated from a Gaussian smearing of 0.2 eV. Each energy had a search for lower electronic states. rev-vdW-DF2's also tested for a magnet, and the other methods have spin only where it found one. In a bond or a structure the slab's atoms are marked (s) and the layer's (l), and z is from the slab's highest atom under the layer alone. Atoms count as bonded within 1.22 times the sum of their covalent radii plus 0.1 Å, and hollows of different stacking aren't told apart. Wavenumbers are with the slab held still, so by the reduced mass the stretch of a bond to one of its atoms is too low, by up to about half where that atom is much the lighter. The layer is held still too, so the stretch of a heavy atom's bond to one of its light atoms can be several times too low. The layer's copies are spectators, and whatever the equation names is added to them. Every structure has that same count, which stay whole on the slab but are arranged anew, and its energy is taken against the layer alone, as its own search arranged it, which needn't be the lowest way. What is added can squeeze the spectators into the rest of a small cell, which can cost more than on a wide face at this coverage. Only a metal atom that is added, bare or in a complex, may bond to spectators, and not if one of its ligands is their like. Any other bond to one counts as another species, and so as another step. Whether such a layer would form, or last at a process's temperature, isn't tested here.", "the_layer_alone_in_rev-vdW-DF2": {"copies_by_their_bonds": {"C to 1 Ru (×5); H to 1 Ru": 1}}, "known_errors": ["Against 9 binding energies of H, O and small molecules on Ru, Rh and Ir, derived from measurements, the mean absolute error was 0.33 eV (29% of the mean size) in rev-vdW-DF2, 0.49 (43%) in r²SCAN+rVV10, 0.33 (29%) in optB88-vdW and 0.29 (25%) in RPBE. In rev-vdW-DF2, all of them were too strong. RPBE's error is mostly that of NH₃ and two alkanes, which it binds too weakly or not at all. In rev-vdW-DF2, 7 differences between them of over 0.2 eV (0.61 on average) were 25% off, and 100% had the right sign. So rev-vdW-DF2 missed our pass mark (0.2 eV and 25%, with differences under 50% off and 85% right in sign). Trends between faces are barely tested. No measured case had a halogen, a precursor or a large ligand, or was on Mo or a compound.", "That check is of clean faces. Among spectators only two values were checked, water's binding among O on Ru and CO's barrier to burning among O on Rh (with 0.44 of a layer, against the measured 0.5), and the mean absolute error was 0.18 eV (20% of the mean size) in rev-vdW-DF2, 0.33 (37%) in r²SCAN+rVV10, 0.18 (21%) in optB88-vdW and 0.27 (30%) in RPBE. These are too few for a pass.", "A lower arrangement may exist. A fragment that is no step's reactant has seldom had such a start.", "Of 161 random states and tops on covered faces, a search twice as long from another seed found one lower by over 0.1 eV for 29 (18%), by 1.12 eV at most, and only a higher one for 25. It found one for 1 of the 2 that had none.", "In 14 random cases with no spin in the narrower cells, VASP's r²SCAN+rVV10 gave the saddles' heights over their two ends within 0.008 eV of this program's on average (1.0% of their mean size), and 0.04 eV at worst."], "search": "The learned potential PET-MAD relaxed 73 starts, and then 32 changes to the lowest. Some were set aside, as it bonded to a spectator (3 starts). Another learned potential relaxed the lowest again. DFT relaxed 4 of the proposed structures.", "reaction": "2 CH4(g) + H2O(g) → CH3CH2O* + 2.5 H2(g)", "its_energy_eV": {"covered": {"rev-vdW-DF2": 0.79, "r²SCAN+rVV10": 0.82, "optB88-vdW": 0.69, "RPBE": 1.96, "range": "1.27 eV, 119% of their mean size (0.13 eV without RPBE)", "signs": "agree"}, "clean": {"rev-vdW-DF2": 0.7, "r²SCAN+rVV10": 0.72, "optB88-vdW": 0.62, "RPBE": 1.83}}, "rise_from_the_clean_face_eV": {"rev-vdW-DF2": 0.09, "r²SCAN+rVV10": 0.09, "optB88-vdW": 0.07, "RPBE": 0.12, "range": "0.05 eV, of values near zero (0.02 eV without RPBE)", "signs": "agree"}, "in_rev-vdW-DF2": {"bonded": "O to 3 Ru", "bonded_on_the_clean_face": "O to 3 Ru", "bonds_to_the_slab_Å": {"O8–Ru(s)": [2.14, 2.15, 2.15]}, "own_bonds_Å": {"C1–H2": 1.1, "C1–H3": 1.1, "C1–H4": 1.1, "C1–C5": 1.51, "C5–H6": 1.1, "C5–H7": 1.1, "C5–O8": 1.45}, "bader_charge_e": -0.49, "bader_charges_e": {"C1": 0.02, "H2": 0.0, "H3": 0.01, "H4": 0.0, "C5": 0.46, "H6": 0.02, "H7": 0.02, "O8": -1.02}, "work_function_eV": {"the_layer_alone": 4.25, "with_it": 3.94}, "wavenumbers_cm-1": "31 64 99 194 224 287 334 491 788 845 986 1070 1121 1245 1322 1350 1419 1428 1444 2923 2926 2966 3001 3007", "to_the_nearest_spectators_Å": ["H4–H(l) 2.93"], "structure_Å": "C1 0.00 0.00 3.40; H2 -0.02 -0.02 4.50; H3 0.91 -0.52 3.05; H4 0.05 1.05 3.07; C5 -1.24 -0.67 2.86; H6 -1.30 -1.73 3.16; H7 -2.16 -0.15 3.17; O8 -1.23 -0.65 1.41; Ru(s) -2.61 -1.44 -0.03; Ru(s) 0.14 -1.44 -0.03; Ru(s) -1.24 0.95 -0.03; H(l) 0.20 3.87 2.29"}, "notes": ["Some of the clean face's values are from a cell of another width."], "run_times": ["a search for a fragment's layers with the learned potential PET-MAD (244 atoms): 3,726 s on 16 vCPUs (AMD EPYC).", "anneals by molecular dynamics, and relaxations with a learned potential, and not DFT (124 atoms): 136 s on one shared H100.", "relaxations with a learned potential, and not DFT, 2 runs (124 to 132 atoms): 2 to 4 s each on one shared H100.", "rev-vdW-DF2 relaxation of a slab in our DFT code, 9 runs (124 to 132 atoms): 252 to 551 s each on 16 vCPUs (AMD EPYC, Intel Xeon).", "a run of our DFT code that needed more memory (124 atoms): 637 s on 16 vCPUs (AMD EPYC).", "rev-vdW-DF2 single point on a slab in our DFT code, with a search for lower electronic states (124 atoms): 344 s on 32 vCPUs (AMD EPYC).", "a search for a fragment's poses with the learned potential PET-MAD (108 atoms): 538 s on 16 vCPUs (AMD EPYC).", "a search for a fragment's poses among spectators with the learned potential PET-MAD (132 atoms): 801 s on 16 vCPUs (Intel Xeon).", "r²SCAN+rVV10 single point on a slab in our DFT code, with a search for lower electronic states, 2 runs (124 to 132 atoms): 345 to 387 s each on 16 vCPUs (AMD EPYC).", "optB88-vdW single point on a slab in our DFT code, with a search for lower electronic states, 2 runs (124 to 132 atoms): 95 to 462 s each on 16 vCPUs (AMD EPYC, Intel Xeon).", "RPBE single point on a slab in our DFT code, with a search for lower electronic states, 2 runs (124 to 132 atoms): 77 to 112 s each on 16 vCPUs (AMD EPYC).", "rev-vdW-DF2 single point on a slab in our DFT code, with a search for lower electronic states, 2 runs (124 to 132 atoms): 85 to 951 s each on 16 vCPUs (AMD EPYC).", "rev-vdW-DF2 force constants of an adsorbate by finite differences in our DFT code, 2 runs (132 atoms): 1,063 to 1,776 s each on 16 vCPUs (Intel Xeon)."]}